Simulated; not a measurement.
{"material": "amorphous SiO₂/largely crystalline HfO₂ with an oxide layer of 75% Zr and 25% Nb", "family": "dipole layers between amorphous silica and largely crystalline hafnia", "design": {"dopant": "Nb", "codopant": "Zr", "share": 75}, "added_cations_1e14_per_cm2": {"Nb": 1.81, "Zr": 5.44}, "method": "Learned potentials made this structure. NEP89 quenched the two films, and PET-MAD relaxed them, and then, with every mass set to 25 u, melted the middle of the stack at 5000 K, held it at 3200 K for 4.5 ps, cooled it to 1400 K in 9 ps and then to 100 K, and relaxed it. r²SCAN at 500 eV (PAW, Γ point, dipole correction) then relaxed it for up to 12 steps, towards 0.12 eV/Å. Atoms tagged 0 stayed where the potentials put them, and those tagged 2 moved as one body. The undoped stacks' and crystalline oxides' values were calculated beforehand in the DFT code, with the same PAW files. A threshold shift is the vacuum step of a blank, which is the same stack with a layer of HfO₂, less this stack's.", "check_against_measurements": "This method missed its check: for six elements, differences between mean shifts were 0.32 V off, where 0.25 was allowed and predicting no change gives 0.44. That supports a large change's direction, and not its size. The other quantities are unchecked. No measured shift was compared for Nb. No measured shift was compared for Zr.", "limits": "There is no silicon channel, gate metal or fixed charge, and the layer was put at the interface by hand. The potentials have no explicit long-range electrostatics. PET-MAD's energies favour large dipoles more than r²SCAN's do, so it probably exaggerates differences between layers. The slab's free faces can set its gap. The melt's height is fixed by an assumed volume for each oxide, which the added thickness mostly repeats.", "note": "This is one small glass. Its step scatters from glass to glass by 0.6 to 1.2 V, depending on the layer, so only the mean of many is a prediction. A state's shares are as the DFT code divides it among the atoms, and another division would give other shares.", "zero_of_the_shifts": "The blank only adds HfO₂ to HfO₂, which should shift nothing, yet its vacuum step lies 0.26 ± 0.05 V from that of the stack with no layer, for an unknown cause. So the zero of these shifts is unsure by about that much, and those from the blank were mostly more negative than the measured ones. This layer's mean shift is negative from the blank and positive from the stack with no layer, so the calculation doesn't show which way it moves a threshold.", "threshold_shift_of_all_cells_V": {"mean": -0.087, "standard_error": 0.065, "cells": 128, "mean_from_the_stack_with_no_layer": 0.178}, "r2SCAN": {"vacuum_step_hafnia_less_silica_eV": -2.611, "slab_gap_eV": 2.7, "highest_filled_state_shares": {"O": 0.96, "Si": 0.02, "Hf": 0.01, "Nb": 0.0, "Zr": 0.0}, "lowest_empty_state_shares": {"O": 0.32, "Si": 0.0, "Hf": 0.04, "Nb": 0.63, "Zr": 0.01}, "threshold_shift_V": 1.246, "largest_force_left_eV_per_angstrom": 4.317, "dopants": {"Nb": {"effective_coordination_number": 5.11, "oxygen_bond_angstrom": 1.964, "share_of_its_oxygens_on_Si": 0.0, "share_of_its_oxygens_on_Hf": 0.91}, "Zr": {"effective_coordination_number": 5.49, "oxygen_bond_angstrom": 2.098, "share_of_its_oxygens_on_Si": 0.3, "share_of_its_oxygens_on_Hf": 0.73}}, "Si_O_Si_bridges": 41, "oxygens_on_one_Si": 14, "O_O_bonds": 0}, "structure_from_the_learned_potentials": {"cell_angstrom": [10.5, 10.5, 29.0], "elements": "O O O O O Si Si O Si Si Si Si O O O O O O Si O O O Si O Si Si O Si Si O O O O O O Si O O O O Si O O O O Si Si Si O O O Si Si Si O O O O O O O Si O O O Si O O Si Si O O Hf O O O Hf Hf O O O O Hf O O Hf O O Hf O Hf O O O Hf O O O O O Hf Hf O O O O O O O Hf O O O O O O O Hf Hf Hf Hf O O O O O Hf O O Hf Hf O O Hf Hf O O Hf Hf O Hf Hf O O O Nb O O Zr O O O O Zr O Nb Zr O Zr O O O O Zr O Zr O O O", "tags": "0001110111010010110000111011001110100011000101001010110000100111100011111221121121211121112222111222211222222112111211222111222222121121121112211111111111111111111111111", "positions_angstrom": [[0.65, 7.372, 8.512], [7.923, 1.244, 8.74], [8.606, 9.774, 5.727], [3.18, 4.382, 16.336], [0.396, 6.722, 11.94], [8.148, 6.412, 9.781], [7.054, 9.508, 6.17], [6.933, 5.93, 10.734], [8.056, 2.823, 9.187], [6.004, 4.57, 10.866], [3.577, 5.791, 7.102], [7.987, 9.509, 13.251], [9.646, 9.429, 8.035], [1.666, 3.479, 5.175], [8.816, 7.874, 9.993], [0.365, 2.667, 7.274], [10.37, 9.292, 19.817], [2.575, 8.602, 12.506], [6.63, 6.561, 6.905], [2.725, 1.775, 6.797], [2.504, 6.864, 6.503], [7.392, 6.573, 8.35], [1.228, 1.08, 12.987], [2.383, 2.037, 13.541], [9.37, 2.861, 12.077], [6.426, 0.661, 8.478], [5.713, 0.439, 9.912], [0.195, 5.338, 11.151], [10.016, 9.482, 6.467], [9.395, 3.806, 5.403], [9.118, 2.705, 10.444], [1.672, 4.874, 10.628], [7.313, 10.075, 11.882], [0.58, 0.2, 6.284], [4.978, 0.753, 12.484], [1.262, 1.297, 7.287], [8.175, 3.65, 7.716], [7.003, 2.709, 5.476], [6.727, 3.464, 9.893], [5.921, 4.297, 12.433], [0.353, 3.848, 6.127], [1.536, 0.612, 8.715], [5.041, 6.431, 7.194], [5.054, 8.841, 11.438], [3.737, 4.37, 6.357], [3.51, 8.43, 11.2], [5.783, 1.675, 5.786], [3.136, 2.977, 5.792], [8.103, 2.954, 13.062], [4.432, 2.27, 5.058], [1.722, 0.645, 11.493], [7.929, 3.869, 6.129], [3.102, 5.454, 10.12], [1.67, 10.318, 10.119], [6.676, 9.743, 7.743], [6.801, 7.912, 6.0], [5.627, 1.62, 7.42], [6.175, 0.134, 5.344], [6.941, 8.471, 13.977], [0.434, 5.36, 6.744], [0.163, 8.031, 6.05], [10.115, 8.453, 9.231], [0.401, 9.321, 10.331], [9.474, 5.447, 10.01], [3.403, 6.91, 10.71], [0.928, 6.899, 6.956], [2.892, 5.455, 8.534], [7.207, 5.324, 6.018], [5.76, 10.314, 11.429], [8.848, 4.928, 16.776], [4.456, 4.609, 10.374], [6.238, 7.138, 16.754], [4.074, 1.203, 14.196], [1.485, 0.131, 21.929], [10.23, 8.236, 23.939], [10.302, 1.561, 16.503], [5.874, 8.791, 15.547], [3.233, 1.547, 22.412], [1.13, 10.4, 14.227], [1.356, 3.776, 18.111], [6.734, 0.178, 23.883], [8.697, 3.766, 18.001], [10.231, 6.796, 22.415], [4.943, 6.488, 18.667], [7.023, 9.665, 16.872], [8.628, 5.194, 19.78], [4.981, 7.91, 22.125], [3.23, 9.22, 20.08], [1.611, 10.444, 19.862], [8.546, 1.105, 18.441], [4.982, 9.384, 23.514], [8.493, 5.382, 21.929], [3.232, 0.178, 23.885], [8.479, 7.908, 22.127], [10.324, 2.414, 18.561], [3.226, 1.233, 20.354], [10.022, 9.409, 16.724], [6.728, 8.236, 23.942], [4.982, 2.662, 22.122], [6.733, 5.427, 23.884], [4.982, 4.133, 23.512], [1.616, 5.697, 16.218], [10.302, 1.27, 20.282], [10.235, 5.427, 23.889], [3.232, 5.429, 23.887], [3.233, 8.238, 23.939], [8.493, 0.13, 21.929], [1.484, 5.381, 21.93], [10.234, 0.176, 23.887], [1.464, 5.098, 19.782], [2.868, 1.453, 16.184], [8.482, 2.659, 22.127], [3.32, 3.999, 19.657], [4.889, 1.508, 18.323], [2.983, 6.547, 20.249], [1.481, 7.909, 22.128], [10.306, 4.916, 16.118], [3.212, 7.786, 18.609], [3.23, 6.798, 22.414], [6.73, 6.798, 22.415], [1.482, 9.383, 23.514], [6.842, 3.984, 19.852], [6.929, 6.595, 20.133], [1.364, 6.513, 18.114], [4.987, 0.135, 21.928], [10.234, 2.986, 23.936], [8.482, 9.382, 23.514], [6.73, 2.988, 23.938], [1.485, 2.659, 22.125], [1.484, 4.132, 23.514], [8.436, 10.259, 19.914], [3.234, 2.987, 23.938], [1.76, 9.154, 17.93], [5.052, 4.929, 19.881], [6.731, 1.549, 22.413], [3.478, 6.921, 16.603], [4.891, 8.98, 18.244], [8.486, 4.133, 23.513], [4.873, 0.072, 19.8], [6.717, 1.244, 20.223], [1.237, 0.187, 16.338], [10.234, 1.546, 22.412], [4.983, 5.383, 21.928], [4.386, 9.93, 15.098], [7.239, 2.075, 16.468], [4.876, 5.579, 16.539], [6.539, 9.278, 20.05], [7.65, 4.804, 15.753], [6.751, 2.434, 18.338], [9.44, 8.86, 13.094], [8.851, 6.201, 17.879], [10.252, 1.659, 12.722], [5.258, 2.595, 14.78], [3.217, 2.749, 17.687], [1.212, 7.058, 14.9], [6.532, 7.912, 18.62], [10.283, 8.046, 18.221], [10.236, 6.51, 20.202], [8.452, 0.515, 16.225], [10.229, 4.227, 12.223], [8.085, 0.218, 14.352], [5.266, 4.028, 17.779], [1.555, 1.238, 18.306], [0.783, 8.123, 13.242], [8.358, 8.514, 18.733], [6.674, 3.779, 14.16], [5.294, 5.448, 14.84], [2.995, 9.413, 10.001], [10.228, 3.942, 20.04]]}, "structure_after_r2SCAN": {"cell_angstrom": [10.5, 10.5, 29.0], "elements": "O O O O O Si Si O Si Si Si Si O O O O O O Si O O O Si O Si Si O Si Si O O O O O O Si O O O O Si O O O O Si Si Si O O O Si Si Si O O O O O O O Si O O O Si O O Si Si O O Hf O O O Hf Hf O O O O Hf O O Hf O O Hf O Hf O O O Hf O O O O O Hf Hf O O O O O O O Hf O O O O O O O Hf Hf Hf Hf O O O O O Hf O O Hf Hf O O Hf Hf O O Hf Hf O Hf Hf O O O Nb O O Zr O O O O Zr O Nb Zr O Zr O O O O Zr O Zr O O O", "tags": "0001110111010010110000111011001110100011000101001010110000100111100011111221121121211121112222111222211222222112111211222111222222121121121112211111111111111111111111111", "positions_angstrom": [[0.65, 7.372, 8.512], [7.923, 1.244, 8.74], [8.606, 9.774, 5.727], [3.56, 5.0, 15.785], [0.339, 6.813, 12.028], [8.135, 6.416, 9.782], [7.054, 9.508, 6.17], [6.951, 5.817, 10.726], [8.01, 2.828, 9.134], [5.994, 4.462, 10.781], [3.577, 5.791, 7.102], [7.883, 9.555, 13.025], [9.646, 9.429, 8.035], [1.666, 3.479, 5.175], [8.799, 7.893, 9.994], [0.365, 2.667, 7.274], [10.716, 9.783, 19.219], [2.651, 8.624, 12.379], [6.63, 6.561, 6.905], [2.725, 1.775, 6.797], [2.504, 6.864, 6.503], [7.392, 6.573, 8.35], [1.418, 1.319, 12.652], [2.504, 2.406, 13.07], [9.408, 2.932, 12.01], [6.426, 0.661, 8.478], [5.598, 0.511, 9.822], [0.202, 5.45, 11.168], [10.016, 9.482, 6.467], [9.395, 3.806, 5.403], [9.017, 2.83, 10.426], [1.693, 5.024, 10.688], [7.386, 10.206, 11.626], [0.58, 0.2, 6.284], [5.161, 0.975, 12.344], [1.262, 1.297, 7.287], [8.175, 3.65, 7.716], [7.003, 2.709, 5.476], [6.616, 3.409, 9.719], [5.987, 3.967, 12.295], [0.353, 3.848, 6.127], [1.536, 0.612, 8.715], [5.041, 6.431, 7.194], [5.089, 8.973, 11.381], [3.737, 4.37, 6.357], [3.601, 8.427, 11.092], [5.783, 1.675, 5.786], [3.136, 2.977, 5.792], [8.31, 2.873, 13.192], [4.432, 2.27, 5.058], [1.968, 0.663, 11.296], [7.929, 3.869, 6.129], [3.14, 5.47, 10.11], [1.749, 10.232, 10.017], [6.676, 9.743, 7.743], [6.801, 7.912, 6.0], [5.627, 1.62, 7.42], [6.175, 0.134, 5.344], [6.804, 8.497, 13.616], [0.434, 5.36, 6.744], [0.163, 8.031, 6.05], [10.113, 8.453, 9.226], [0.451, 9.288, 10.344], [9.513, 5.53, 10.014], [3.613, 6.892, 10.676], [0.928, 6.899, 6.956], [2.892, 5.455, 8.534], [7.207, 5.324, 6.018], [5.795, 10.427, 11.307], [9.131, 5.42, 16.229], [4.426, 4.542, 10.384], [6.63, 7.825, 16.231], [4.216, 1.723, 13.88], [1.829, 0.588, 21.338], [10.573, 8.694, 23.348], [10.594, 2.062, 15.975], [6.231, 9.657, 15.243], [3.576, 2.005, 21.822], [1.394, 10.699, 13.905], [1.658, 4.385, 17.395], [7.077, 0.635, 23.293], [9.004, 4.297, 17.48], [10.574, 7.254, 21.825], [5.324, 7.096, 18.167], [7.377, 10.38, 16.793], [8.985, 5.694, 19.225], [5.324, 8.368, 21.534], [3.563, 9.709, 19.483], [1.935, 10.926, 19.293], [8.904, 1.696, 17.883], [5.325, 9.841, 22.923], [8.836, 5.84, 21.339], [3.575, 0.636, 23.294], [8.822, 8.366, 21.537], [10.68, 2.926, 17.974], [3.576, 1.707, 19.785], [10.229, 9.979, 16.258], [7.071, 8.694, 23.351], [5.325, 3.119, 21.531], [7.077, 5.884, 23.294], [5.326, 4.591, 22.922], [1.821, 6.021, 15.825], [10.596, 1.735, 19.706], [10.578, 5.885, 23.298], [3.576, 5.886, 23.296], [3.576, 8.696, 23.349], [8.836, 0.588, 21.339], [1.828, 5.838, 21.339], [10.578, 0.634, 23.296], [1.829, 5.583, 19.212], [2.993, 2.032, 15.65], [8.826, 3.117, 21.536], [3.642, 4.476, 18.999], [5.234, 2.092, 17.746], [3.38, 6.986, 19.672], [1.825, 8.366, 21.538], [10.511, 5.245, 15.454], [3.57, 8.278, 18.001], [3.574, 7.256, 21.823], [7.073, 7.255, 21.825], [1.826, 9.841, 22.924], [7.153, 4.474, 19.321], [7.299, 7.062, 19.58], [1.751, 7.002, 17.617], [5.33, 0.592, 21.338], [10.577, 3.444, 23.346], [8.826, 9.84, 22.924], [7.074, 3.445, 23.347], [1.828, 3.117, 21.534], [1.828, 4.59, 22.923], [8.792, 10.758, 19.306], [3.578, 3.444, 23.348], [2.06, 9.652, 17.366], [5.359, 5.46, 19.272], [7.075, 2.007, 21.823], [3.909, 7.486, 16.047], [5.181, 9.552, 17.613], [8.829, 4.59, 22.923], [5.19, 0.58, 19.184], [7.063, 1.731, 19.619], [1.546, 0.643, 15.909], [10.577, 2.003, 21.822], [5.327, 5.841, 21.337], [4.509, 10.482, 14.838], [7.606, 2.677, 15.89], [5.347, 6.222, 15.909], [6.834, 9.772, 19.53], [7.783, 5.378, 15.395], [7.09, 2.986, 17.842], [9.44, 9.19, 13.078], [9.291, 6.694, 17.294], [10.378, 1.688, 12.401], [5.289, 3.033, 14.842], [3.67, 3.353, 16.995], [1.185, 7.679, 14.912], [6.867, 8.467, 18.119], [10.609, 8.523, 17.604], [10.575, 6.981, 19.646], [8.761, 1.057, 15.778], [10.229, 4.305, 12.192], [7.527, 0.159, 14.282], [5.638, 4.651, 17.216], [1.879, 1.785, 17.815], [0.805, 8.408, 13.088], [8.733, 8.921, 18.29], [6.873, 3.967, 14.061], [5.598, 5.841, 14.232], [3.036, 9.293, 9.828], [10.608, 4.425, 19.455]]}, "run_times": ["melt and quench of 2 cells with the learned potential PET-MAD, 64 runs (169 atoms): 2,537 to 5,374 s each on 4 vCPUs (AMD EPYC, Intel Xeon).", "r²SCAN relaxation, 128 runs (169 atoms): 93 to 1,081 s each on 16 vCPUs (AMD EPYC, Intel Xeon).", "HSE06 single point, 4 runs (169 atoms): 486 to 819 s each on 16 vCPUs (AMD EPYC, Intel Xeon)."]}